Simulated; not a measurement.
{"formula": "YPuAs2", "space_group": "R-3m", "property": "magnetic ground state among collinear orders", "method": {"name": "r²SCAN", "program": "dft", "known_error": "On compounds of Ce, Yb and the actinides in our tests, it told rightly whether a magnet has a net moment or is an antiferromagnet in 29 of 41, and gave moments to 30 of 43 that have no magnetic order."}, "notes": ["The moments are spins alone, and a site's is that within a sphere whose radius is about 0.4 of its atom's shortest bond.", "The values with spin–orbit coupling rest on a further run, with no atom moved and the spins started along c. All the others leave it out. A small change in an actinide's spin doesn't show that the coupling matters little.", "A partly filled 5f shell has several states in r²SCAN, and a calculation can end in one that is up to 0.1 eV per atom above the lowest, with another gap and another ranking of the magnetic orders. In our tests, r²SCAN's volumes for metals with moments on plutonium ran from 6% too small to 10% too large.", "The moments on plutonium are the spins alone, without the orbital moment, which opposes the spin and is usually as large or larger. The real moments on plutonium, and their order, may be quite different, and in many such metals they vanish. With five 5f electrons plutonium's real moment is about 1 μB at most, and with six it is zero, so a larger spin here doesn't mean a larger real moment.", "DFT can miss strong correlation in the 5f bands of plutonium, so the real states at the Fermi level may be quite different.", "r²SCAN can give a metal moments that are too large, or that the real one lacks, and can choose the wrong order."], "caution": "Some of these results are doubtful; see the notes after them.", "structure": {"cell": {"a": 4.169, "c": 20.387}, "sites": [["Y", "3a", 0, 0, 0], ["Pu", "3b", 0, 0, 0.5], ["As", "6c", 0, 0, 0.2513]], "relaxed_in": "r²SCAN", "starting_structure": "a calculated one from the Alexandria database"}, "values": {"magnetic_order": "antiferromagnetic", "kind_of_order_is_decided_in_this_method": true, "net_moment_μB_per_formula_unit": 0.0, "site_moments_μB": {"Pu": [4.81, -4.81]}, "with_spin_orbit": {"sizes_of_spin_moments_μB": {"Pu": 4.58}}, "without_it_on_the_same_k_points": {"sizes_of_spin_moments_μB": {"Pu": 4.81}}, "list_of_orders": [{"order": "the ground state's order (spins opposed in 2/3 of the Pu–Pu pairs at 4.14 Å, 1/3 at 7.18 Å and 1/3 at 7.20 Å)", "energy_meV_per_magnetic_atom": -22}, {"order": "spins opposed in 2/3 of the Pu–Pu pairs at 4.14 Å, 2/3 at 7.18 Å and 2/3 at 7.20 Å", "energy_meV_per_magnetic_atom": -21}, {"order": "spins opposed in 2/3 of the Pu–Pu pairs at 4.14 Å, 2/3 at 7.18 Å and half at 7.20 Å", "energy_meV_per_magnetic_atom": -21}, {"order": "spins opposed in 2/3 of the Pu–Pu pairs at 4.14 Å, 2/3 at 7.18 Å and 1/3 at 7.20 Å", "energy_meV_per_magnetic_atom": -19.9}, {"order": "parallel spins", "energy_meV_per_magnetic_atom": 0}]}, "ground_state": {"method": "r²SCAN", "program": "dft", "energy_above_hull_meV_per_atom": 3}, "notes_on_the_results": {"notes": ["By their coarse meshes of k-points, the list's energies can be several meV off.", "Spins are opposed in 2/3 of the Pu–Pu pairs at 4.17 Å. The spins form (110) layers 2.1 Å apart, two up and two down.", "This is the lowest state found from eight collinear starts. The list's distances and energies, per Pu, are from rougher runs with fewer k-points, on the structure to which parallel spins first relaxed. With the two compared states relaxed and with the full k-points, this state lies 8.3 meV per Pu below parallel spins. The list leaves out further states, from −18.7 up.", "Parallel spins gain 17.7 meV per Pu by a distortion that changes the crystal's symmetry, to which an opposed order led, and the comparison allows for that. Much of that gain may come from another filling of the f orbitals, and not from the atoms' moves.", "Spin–orbit coupling takes the ground state's density of states at the Fermi level from 0.09 to 0.20 per eV per atom."]}}